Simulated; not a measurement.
{"formula": "CuC18O8N4H26S2", "space_group": "P-1", "property": "a calculation that gave no result", "of": {"calculation": "magnetocrystalline anisotropy", "settings": {"functional": "r2SCAN", "self-consistent": false}}, "method": {"name": "magnetocrystalline anisotropy, for the crystal as relaxed in r²SCAN+rVV10", "program": "dft"}, "notes": ["The remaining notes are on the crystal's structure and ground state.", "r²SCAN binds monovalent Cu in oxides too weakly against divalent Cu and the metal, by about 0.1 eV for each Cu atom in our test against measurement. So it makes Cu₂O unstable against CuO and Cu, though the real one is stable.", "Without a U, the gap in r²SCAN+rVV10 of a compound with moments on an open d shell can be several times too narrow.", "r²SCAN+rVV10 can choose the wrong magnetic order, or give one to a crystal that really has none."], "caution": "The crystal's structure or ground state is in some doubt; see the notes after the results.", "structure": {"cell": {"a": 6.855, "b": 8.364, "c": 9.419, "alpha": 86.9, "beta": 77.57, "gamma": 83.95}, "sites": [["N", "2i", 0.0182, 0.7746, 0.6172], ["N", "2i", 0.2832, 0.8876, 0.9793], ["H", "2i", -0.0223, 0.4725, 0.3367], ["H", "2i", 0.0465, 0.7824, 0.3914], ["H", "2i", 0.1186, 0.9775, 0.6751], ["H", "2i", 0.1663, 0.3863, 0.4309], ["H", "2i", 0.1721, 0.6243, 0.1257], ["H", "2i", 0.1932, 0.3531, 0.2431], ["H", "2i", 0.1938, 0.3523, 0.0243], ["H", "2i", 0.2161, 0.8949, 0.4558], ["H", "2i", 0.2561, 0.6835, 0.4551], ["H", "2i", 0.3158, 0.886, 0.0803], ["H", "2i", 0.3705, 0.966, 0.913], ["H", "2i", 0.4643, 0.8052, 0.7077], ["H", "2i", 0.483, 0.5374, 0.6073], ["Cu", "1a", 0, 0, 0], ["C", "2i", 0.0259, 0.8793, 0.7152], ["C", "2i", 0.0864, 0.3686, 0.3456], ["C", "2i", 0.1406, 0.7852, 0.471], ["C", "2i", 0.2441, 0.6023, 0.0134], ["C", "2i", 0.2558, 0.4516, 0.957], ["C", "2i", 0.3154, 0.7308, 0.9232], ["C", "2i", 0.3399, 0.4283, 0.8103], ["C", "2i", 0.4054, 0.7062, 0.7777], ["C", "2i", 0.4169, 0.5546, 0.7212], ["O", "2i", 0.0656, 0.1285, 0.1543], ["O", "2i", 0.1378, 0.1858, 0.8091], ["O", "2i", 0.3648, 0.259, 0.5828], ["O", "2i", 0.4978, 0.1294, 0.7857], ["S", "2i", 0.3362, 0.2368, 0.7399]], "relaxed_in": "r²SCAN+rVV10", "starting_structure": "a measured one from the Crystallography Open Database"}, "ground_state": {"method": "r²SCAN+rVV10", "program": "dft", "energy_above_hull_meV_per_atom": 191, "magnetic_order": "ferromagnetic", "kind_of_order_is_decided_in_this_method": false}, "notes_on_the_results": {"notes": ["The anisotropy is not settled, since second variation couldn't be solved, and self-consistent runs alone aren't made for an order of so low a symmetry. The finest k-mesh has 24 points, with a smearing of 0.05 eV.", "The remaining notes are on the crystal's structure and ground state.", "Its volume ends 6% smaller than in the measured structure from which it began. The calculation leaves out thermal and zero-point expansion.", "The magnetic order is undecided, since the lowest states are too close to rank with confidence.", "The gap depends on the order: in r²SCAN+rVV10 and on the same k-points, another state, with opposed spins and no net moment, has a gap that is 0.08 eV wider."]}, "run_times": {"this_calculation": ["r²SCAN single point with force-theorem magnetic anisotropy, stopped by an error (59 atoms, 24 k-points, spin-polarised): 95 s on 16 vCPUs (AMD EPYC).", "r²SCAN single point (59 atoms, 24 k-points, spin-polarised): 41 s on 16 vCPUs (AMD EPYC).", "pymatgen, Ewald sums of magnetic dipoles: 1 s on 4 vCPUs (Intel Xeon).", "Together these used 36 vCPU-minutes."]}}